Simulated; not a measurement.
{"formula": "Sn0.952Cr0.048Se2", "space_group": "P-3m1", "property": "random alloy", "of": {"alloy": "Sn1-xCrxSe2", "x": 0.048}, "method": {"name": "r²SCAN+rVV10 on a special quasirandom cell of 63 atoms, at 0 K and without the entropy of mixing", "program": "The DFT code, and icet 4.0 for the arrangement", "known_error": "We have no test on such alloys, and in our tests on eight alloys of two metals, the mixing energy missed the measured or fitted one by 17 meV per atom on average, and by 48 in Cu–Au."}, "notes": ["In our tests two codes' mixing energies differed by up to 1.3 meV per atom, which here would be 0.09 eV in the interaction parameter.", "In our tests on metals, r²SCAN made strong magnets' moments 14% too large on average, and gave moments to many that have no magnetic order, which can also shift a mixing energy.", "Without a U, r²SCAN's gap in a compound with moments on an open d shell can be several times too narrow, or missing.", "The cell holds a single Cr atom, so it shows an isolated impurity and no clusters.", "The distances are means over each shared site's 6 nearest atoms."], "structure": {"cell": {"a": 3.828, "c": 6.116}, "sites": [[{"Sn": 0.952, "Cr": 0.048}, "1a", 0, 0, 0], ["Se", "2d", "1/3", "2/3", 0.2552]], "relaxed_in": "r²SCAN+rVV10", "starting_structure": "one between the relaxed SnSe2 and CrSe2, both begun in the structure of SnSe2, which is a measured one from the Crystallography Open Database"}, "values": {"mixing_energy_meV_per_atom": 6.7, "interaction_parameter_eV_per_shared_site": 0.441, "formation_energy_eV_per_atom": -0.447, "net_spin_moment_μB_per_atom": 0.04, "mean_sizes_of_spin_moments_in_atomic_spheres_μB": {"Cr": 2.86}, "density_g_per_cm3": 5.85, "volume_Å3_per_atom": 25.87, "volume_above_vegards_law_percent": -0.6, "mean_nearest_neighbour_distances_Å": {"Sn–Se": 2.71, "Cr–Se": 2.57}}, "ground_state": {"method": "r²SCAN+rVV10", "program": "dft", "energy_above_hull_meV_per_atom": 9}, "notes_on_the_results": {"notes": ["The cell has no gap in r²SCAN+rVV10, so HSE06 wasn't run.", "By a learned potential, CrSe2 would distort in this structure and gain 10 meV per atom. Its energy and volume leave that out, while the alloy's cell was free to distort, so the mixing energy may be too low, and the departure from Vegard's law may be the distortion's.", "The mixing energy takes the end members on the cell's own k-points, and would be 6.6 meV per atom with them on their usual meshes. In our tests on small cells of metals, the k-points left errors of up to 4 meV per atom in the mixing energy.", "The cell's spins were started in the ferromagnetic order that was found for CrSe2. No other start was tried, so a lower state may exist, and a real alloy's spins may be disordered. The mixing energy is taken from each end member's own lowest state, which for SnSe2 has no moments.", "One atom has most of the cell's spin, so the net moment is an isolated impurity's, and tells of no order.", "The structure is the supercell's average, in SnSe2's symmetry, and the atoms lie up to 0.14 Å from its sites. A learned potential took the relaxation's first steps, and DFT finished it.", "The formation energy is relative to grey Sn, antiferromagnetic bcc Cr and trigonal Se."]}, "run_times": {"this_property": ["r²SCAN+rVV10 single point, 2 runs (3 atoms): 3 s (196 k-points) and 4 s (144 k-points, spin-polarised) on 4 vCPUs.", "r²SCAN+rVV10 relaxation, 2 runs (3 atoms): 6 s (144 k-points, 6 steps) and 9 s (576 k-points, 4 steps) on 4 vCPUs.", "r²SCAN+rVV10 single point with band energies, 3 runs (3 atoms, 320 k-points): from 4 s (bands at 36 k-points) to 5 s (bands at 62 k-points) on 4 vCPUs, summing to 14 s.", "r²SCAN+rVV10+SOC single point with band energies (3 atoms, 196 k-points, bands at 13 k-points): 6 s on 4 vCPUs (Intel Xeon 6975P-C).", "The learned potential PET-OMat, first guess at the structure, which DFT may not use (3 atoms): 9 s on 4 vCPUs (AMD EPYC).", "r²SCAN+rVV10 single point, 12 runs: from 5 s (3 atoms, 600 k-points, light settings) to 55 s (3 atoms, 1,680 k-points, spin-polarised) on 4 vCPUs (Intel Xeon), summing to 2.8 min.", "r²SCAN+rVV10 single point, 9 runs (spin-polarised): from 8 s (6 atoms, 300 k-points, light settings) to 11 min (63 atoms, 80 k-points) on 16 vCPUs (Intel Xeon), summing to 13 min.", "r²SCAN+rVV10 relaxation, 7 runs (spin-polarised): from 13 s (3 atoms, 847 k-points, 7 steps) to 21 min (63 atoms, 36 k-points, 7 steps) on 16 vCPUs (Intel Xeon), summing to 23 min.", "r²SCAN+rVV10 relaxation, 2 runs (3 atoms, spin-polarised): 10 s (288 k-points, 3 steps) and 13 s (240 k-points, 6 steps) on 4 vCPUs (Intel Xeon).", "r²SCAN+rVV10 single point with band energies (3 atoms, 3,600 k-points, bands at 348 k-points, spin-polarised): 16 s on 16 vCPUs (Intel Xeon).", "The learned potential PET-OMat, relaxations of the shaken end members, with the choice of their supercell (63 atoms): 1.9 min on 4 vCPUs (AMD EPYC).", "icet and the learned potential PET-OMat, search for a special quasirandom structure, and its relaxation to start DFT from (63 atoms): 22 s on 4 vCPUs (AMD EPYC).", "Together these used 10 vCPU-hours.", "Of these, the runs added for a random alloy's supercell (methods run: r²SCAN+rVV10, a learned potential) used 10 vCPU-hours.", "A calculation may also rest on runs that weren't added for it.", "Its runs, timed or not, include those on its pure end members."]}}